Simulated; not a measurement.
{"formula": "Ca2GaVO6", "space_group": "P2_1/c", "property": "dielectric response", "method": {"name": "r²SCAN perturbation theory, at 0 K", "program": "dft", "known_error": "In our tests against measurements, in r²SCAN, electronic permittivities over 5, in transition metals' compounds, were typically 16% too high (12 crystals), and static ones over 40 were from 6 to 130% too high, the largest worst (8, mostly measured at room temperature)."}, "notes": ["The indices and the reflectance, at normal incidence, hold well below the gap and above the vibrations, and the polarisability is by Clausius and Mossotti's relation. A single permittivity is a mean over directions, and the single index and the reflectance follow from the mean electronic permittivity. The principal indices are listed lowest first, and the birefringence is their spread.", "Tensors have x along a and y in the plane of a and b, and a Born tensor is that of the atom at its site's listed position, with a row for each direction of the field. An element's sites are numbered in the structure's order.", "The listed frequencies are harmonic, at Γ and transverse, with each degenerate set given once. Stability away from Γ wasn't calculated.", "The remaining notes are on the crystal's structure and ground state.", "In our tests on thirteen oxides of pentavalent V, the gap in r²SCAN was from 13% narrower than the measured one to 30% wider, and more often wider."], "caution": "Some of these results are doubtful; see the notes after them.", "values": {"static_permittivity": 61.9, "electronic_permittivity": 5.79, "ionic_permittivity": 56.1, "refractive_index": 2.41, "principal_refractive_indices": [2.389, 2.415, 2.416], "birefringence": 0.026, "reflectance_below_the_gap": 0.171, "electronic_polarisability_Å3_per_formula_unit": 15.7, "static_permittivity_tensor": [[55.9, 0, -0.8], [0, 73.4, 0], [-0.8, 0, 56.2]], "electronic_permittivity_tensor": [[5.76, 0, -0.06], [0, 5.83, 0], [-0.06, 0, 5.79]], "born_charges_e": [{"site": "Ca", "mean": 2.46, "tensor": [[2.5, -0.14, -0.14], [-0.17, 2.45, 0.1], [0.09, 0.19, 2.44]]}, {"site": "Ga", "mean": 4.68, "tensor": [[4.61, -0.44, 0.6], [0.41, 4.73, -0.01], [-0.56, 0.11, 4.68]]}, {"site": "V", "mean": 7.31, "tensor": [[7.28, -0.4, -0.49], [0.17, 7.35, -0.09], [0.29, -0.09, 7.31]]}, {"site": "O1", "mean": -2.82, "tensor": [[-2.05, 0.03, -0.43], [-0.12, -1.87, 0.12], [-0.53, 0.17, -4.54]]}, {"site": "O2", "mean": -2.81, "tensor": [[-3.55, 1.23, 0.24], [1.31, -2.93, -0.26], [0.3, -0.14, -1.94]]}, {"site": "O3", "mean": -2.83, "tensor": [[-2.84, -1.3, 0.27], [-1.29, -3.69, 0.39], [0.28, 0.28, -1.95]]}], "infrared_active_frequencies_cm-1": [109, 112, 120, 143, 156, 172, 181, 186, 193, 205, 220, 225, 235, 267, 277, 297, 310, 323, 334, 357, 366, 368, 377, 383, 466, 471, 503, 551, 572, 574, 589, 589, 596], "permittivity_that_each_adds": [1.05, 0.03, 9.06, 4.65, 0.21, 0.04, 13.0, 10.1, 3.08, 4.74, 1.0, 3.06, 0.52, 0.23, 1.28, 0.03, 0.19, 0.2, 0.44, 0.05, 0.61, 0.54, 0.14, 0.73, 0.02, 0.0, 0.01, 0.01, 0.07, 0.29, 0.41, 0.0, 0.3], "other_optical_frequencies_cm-1": [155, 168, 178, 185, 197, 212, 228, 249, 251, 282, 319, 340, 384, 407, 437, 441, 448, 480, 489, 503, 514, 717, 760, 799], "highest_polar_longitudinal_frequency_cm-1": 758}, "structure": {"cell": {"a": 5.296, "b": 5.364, "c": 9.187, "beta": 125.14}, "sites": [["Ca", "4e", 0.2575, 0.0406, 0.7494], ["Ga", "2a", 0, 0, 0], ["V", "2d", 0.5, 0, 0.5], ["O", "4e", 0.1854, 0.0148, 0.2564], ["O", "4e", 0.2547, 0.7058, 0.0365], ["O", "4e", 0.3333, 0.2181, 0.0378]], "relaxed_in": "r²SCAN", "starting_structure": "a calculated one from the Alexandria database"}, "ground_state": {"method": "r²SCAN", "program": "dft", "energy_above_hull_meV_per_atom": 65, "magnetic_order": "none"}, "notes_on_the_results": {"notes": ["The k-mesh may be coarse for the vibrations. It wasn't refined further, since a small error in their forces would change the static permittivity by under 4%.", "Of the 56.1 that the ions add to the mean permittivity, 13.0 comes from the vibration at 181 cm⁻¹ (kinetic energy 50% O, 27% Ga and 16% Ca), 10.1 from that at 186 cm⁻¹ (46% O, 28% Ga and 19% Ca) and 9.06 from that at 120 cm⁻¹ (48% Ca, 31% O and 18% Ga). The lowest vibration that adds 0.1 or more is at 109 cm⁻¹ (47% Ca and 39% V), and adds 1.05. The polar vibrations' mean frequency, weighted by what each adds and taken over inverse squares, is 168 cm⁻¹.", "The lowest optical vibration's kinetic energy is 47% Ca and 39% V, and the highest one's 100% O.", "The structure's symmetry forbids piezoelectricity."]}, "run_times": {"this_property": ["r²SCAN DFPT Γ-point phonons, permittivity and Born charges with their ground state (20 atoms, 72 k-points, further k-points of its own for the field's response): 87 s on 16 vCPUs (Intel Xeon)."]}}